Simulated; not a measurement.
{"formula": "K3HF2", "space_group": "Immm", "property": "orbital make-up of the electronic states", "method": {"name": "r²SCAN, with Löwdin's projections of the states", "program": "our DFT code", "known_error": "In our tests on 61 crystals, our DFT code and VASP agreed within 0.05 eV on a centre and 1 point on a share nine times in ten, but another choice of orbitals often changes a share by 10 to 60% of itself, and typically moves a centre by 0.1 eV, or by 0.3 for an early metal's d and 0.7 for a metal's p."}, "notes": ["Our DFT code projects the states on free atoms' orbitals, made orthogonal by Löwdin's method, and our own script averages over energy, so counts and shares are approximate.", "A shell's centre is the mean energy of the middle 80% of its filled states, over all its element's atoms, and its marks are the means around their 10% and 90% points. Its count includes its share of the bonds, so a formally empty shell has one too.", "What a shell has below the lowest energy that is counted, as in the 2s bands of N, O and F, is left out, so its count can be short.", "Energies are from the valence-band top, and states are counted down to −12 eV, or −17 for K 3p. A shell may have gaps between its marks, so its centre is a mean and needn't be a level. Weight in a distant band can pull a mark far out, and the centre too.", "The shares of the highest filled and the lowest empty state are means over any states that are degenerate with them. Those within 0.3 eV can differ, since a flatter band nearby can outweigh that state.", "The remaining notes are on the crystal's structure and ground state.", "The gap in r²SCAN is typically 20 to 30% too narrow, by our tests."], "caution": "Some of these results are doubtful; see the notes after them.", "structure": {"cell": {"a": 3.824, "b": 5.396, "c": 11.481}, "sites": [["K", "2a", 0, 0, 0], ["K", "4i", 0, 0, 0.326], ["H", "2d", 0.5, 0, 0.5], ["F", "4j", 0.5, 0, 0.1663]], "relaxed_in": "r²SCAN", "starting_structure": "a calculated one from the Alexandria database"}, "values": {"filled_shells": {"K 3p": {"electrons_per_atom": 6.0, "centre_eV": -12.69, "lower_mark_eV": -12.9, "upper_mark_eV": -12.5}, "H 1s": {"electrons_per_atom": 1.6, "centre_eV": -0.4, "lower_mark_eV": -0.7, "upper_mark_eV": -0.1}, "F 2p": {"electrons_per_atom": 5.8, "centre_eV": -3.2, "lower_mark_eV": -3.4, "upper_mark_eV": -3.1}}, "shares_within_0.3_eV_of_the_valence_band_top_percent": {"H 1s": 87, "F 2p": 1, "the rest": 12}, "shares_within_0.3_eV_of_the_conduction_band_bottom_percent": {"H 1s": 3, "F 2p": 2, "the rest": 95}, "shares_of_the_highest_filled_state_percent": {"H 1s": 95, "the rest": 5}, "shares_of_the_lowest_empty_state_percent": {"F 2p": 2, "the rest": 98}}, "ground_state": {"method": "r²SCAN", "program": "our DFT code", "energy_above_hull_meV_per_atom": 4, "magnetic_order": "none"}, "notes_on_the_results": {"notes": ["The highest energy at which K 3p holds most of the states is −12.51 eV, and the next band begins 8.95 eV above that.", "The rest of the states lies in shells that aren't named, such as most elements' outer s, or in no orbital, as between the atoms. At the conduction-band bottom it is so large that the named shells are a poor description. Most metals' empty p shells aren't projected on, so their neighbours' counts and shares take in part of that weight."]}, "run_times": {"this_property": ["Our DFT code, r²SCAN single point with density of states (6 atoms, 7×7×7 k-mesh, 15×15×15 k-mesh for the density of states): 21 s on 16 vCPUs (Intel Xeon)."]}}